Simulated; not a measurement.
{"formula": "Y2PdSn6", "space_group": "Cmmm", "property": "Mössbauer parameters", "of": {"nucleus": "119Sn"}, "method": {"name": "r²SCAN", "program": "dft", "known_error": "In our tests its isomer shifts missed 27 measured ones by 0.12 mm/s on average, and its splittings were typically a quarter off, and too large for tin(II)."}, "notes": ["The parameters are for atoms at rest. Velocities are for the γ ray of 23.87 keV. The splitting has the sign of eQVzz, for the excited level's tabulated quadrupole moment Q of −132 mb (Stone, IAEA, INDC(NDS)-0833, 2021). A site's number counts its element's sites in the structure's order.", "The isomer shift is against CaSnO₃ or SnO₂, from the density at the nucleus by a straight line that is fitted to the measured shifts of 27 sites. How well it ranks similar crystals hasn't been tested.", "Spin–orbit coupling is left out, which can move the gradients at and beside Sn. In our tests it moved some heavy elements' by next to nothing, and Bi's in Bi₂Se₃ by over half.", "Where the asymmetry is near 1, the signs and Vzz's axis say little."], "values": {"sites": {"Sn1": {"isomer_shift_mm_per_s": 2.1, "quadrupole_splitting_mm_per_s": 0.46, "Vzz_1e21_V_per_m2": -5.51, "asymmetry": 0.29, "Vzz_axis": "along b"}, "Sn2": {"isomer_shift_mm_per_s": 2.12, "quadrupole_splitting_mm_per_s": 0.52, "Vzz_1e21_V_per_m2": -6.15, "asymmetry": 0.34, "Vzz_axis": "along b"}, "Sn3": {"isomer_shift_mm_per_s": 2.12, "quadrupole_splitting_mm_per_s": 1.52, "Vzz_1e21_V_per_m2": -16.4, "asymmetry": 0.87, "Vzz_axis": "along c"}}, "mean_isomer_shift_mm_per_s": 2.11}, "structure": {"cell": {"a": 4.376, "b": 23.092, "c": 4.454}, "sites": [["Y", "4i", 0, 0.1779, 0], ["Pd", "2c", 0.5, 0, 0.5], ["Sn", "4i", 0, 0.4283, 0], ["Sn", "4j", 0, 0.0736, 0.5], ["Sn", "4j", 0, 0.2932, 0.5]], "relaxed_in": "r²SCAN", "starting_structure": "a calculated one from the Open Quantum Materials Database"}, "ground_state": {"method": "r²SCAN", "program": "dft", "energy_above_hull_meV_per_atom": 0, "magnetic_order": "none"}, "notes_on_the_results": {"notes": ["By Löwdin's projections, Sn1's valence shell holds 1.43 s and 2.62 p electrons, of which the p orbital along the axis of Vzz holds 0.94 electrons, and the two across it 0.84 each on average; Sn2's valence shell holds 1.44 s and 2.61 p electrons, of which the p orbital along the axis of Vzz holds 0.94 electrons, and the two across it 0.83 each on average; Sn3's valence shell holds 1.42 s and 2.84 p electrons, of which the p orbital along the axis of Vzz holds 1.11 electrons, and the two across it 0.86 each on average. These counts move charge from anions to cations, so they compare only between sites with like neighbours, and to about 0.03 electron. In our tests such counts followed large changes of a gradient, but not always those of about 10%. In a few test crystals an s electron was worth about +3.6 mm/s of shift, and a p electron −0.4."]}, "run_times": {"this_property": ["r²SCAN single point with electric field gradients, 2 runs (9 atoms): 11 s (800 k-points) and 25 s (1,760 k-points) on 16 vCPUs (AMD EPYC).", "r²SCAN single point (9 atoms, 480 k-points): 40 s on 4 vCPUs (AMD EPYC).", "Together these used 12 vCPU-minutes."]}}